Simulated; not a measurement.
{"material": "amorphous As₅S₈₅Se₁₀", "nominal_atomic_percent": {"As": 5.0, "S": 85.0, "Se": 10.0}, "how_its_cells_were_made": "A learned potential (a NEP) cooled 6 melts of about 100 atoms (starting temperature 1200 K) at 0.7 K/ps, under 0.3 GPa, and another, PET-MAD, annealed them. VASP, in r²SCAN+rVV10 without spin, then relaxed each glass's atoms and volume at 0 K. The melts were cooled under a load, which was chosen to bring six trial glasses near their measured densities. So fast a quench leaves more disorder than a real glass has, and the composition may really crystallise or unmix.", "cell": "Number 2 of 6. One cell's values scatter about the glass's.", "atoms_in_the_cell": {"As": 6, "S": 86, "Se": 10}, "structure": {"method": "A learned potential's quench, last relaxed in r²SCAN+rVV10 by our DFT code.", "cubic_cell_side_angstrom": 14.111, "positions_angstrom": {"As": [[1.34, 1.63, 13.57], [1.7, 13.99, 10.1], [11.98, 10.18, 8.58], [6.28, 3.23, 9.11], [10.88, 0.37, 8.11], [10.78, 2.95, 6.38]], "S": [[6.41, 8.98, 10.56], [1.47, 11.81, 0.63], [0.75, 8.5, 12.19], [7.77, 8.67, 3.34], [10.33, 0.61, 13.11], [10.81, 8.46, 2.5], [8.35, 10.74, 7.96], [13.43, 1.65, 0.59], [9.16, 4.47, 3.58], [0.68, 5.27, 2.8], [4.07, 3.61, 4.66], [12.7, 5.67, 8.99], [4.32, 4.84, 6.33], [2.83, 13.13, 3.45], [5.95, 7.7, 3.22], [3.7, 7.85, 0.16], [0.08, 3.05, 12.3], [2.15, 6.58, 3.38], [2.48, 13.42, 1.47], [9.41, 0.85, 3.56], [11.55, 12.92, 2.11], [4.83, 4.83, 9.87], [13.62, 1.36, 2.59], [5.76, 3.06, 0.13], [11.19, 6.87, 8.28], [4.92, 4.64, 13.4], [12.56, 9.12, 1.8], [1.53, 12.5, 8.43], [11.21, 4.78, 0.82], [1.46, 3.64, 7.42], [11.91, 12.21, 13.01], [7.15, 4.52, 3.74], [10.81, 2.6, 8.63], [0.73, 6.61, 11.4], [10.06, 12.99, 3.51], [1.39, 8.0, 4.65], [11.61, 11.66, 6.89], [10.44, 4.06, 13.17], [3.98, 7.58, 12.26], [9.86, 12.7, 13.05], [2.95, 11.02, 13.54], [11.89, 8.4, 7.12], [4.74, 8.2, 6.78], [0.39, 3.05, 5.76], [7.83, 12.68, 8.4], [7.73, 10.24, 2.0], [7.52, 9.41, 0.12], [2.41, 5.38, 6.88], [5.65, 10.72, 11.34], [13.53, 11.8, 6.14], [0.08, 1.33, 9.39], [4.73, 12.2, 3.61], [12.44, 13.06, 11.26], [9.55, 6.79, 11.56], [8.79, 13.98, 7.15], [0.38, 5.44, 0.75], [4.18, 9.83, 0.56], [11.5, 6.78, 3.7], [1.19, 9.75, 3.54], [3.64, 0.58, 6.1], [11.67, 0.91, 6.04], [13.38, 13.43, 2.9], [5.4, 14.05, 12.63], [2.45, 3.13, 0.83], [7.92, 4.71, 8.31], [13.34, 10.23, 3.42], [4.13, 2.21, 1.4], [0.8, 2.97, 10.39], [4.2, 11.18, 9.89], [11.28, 0.82, 11.34], [4.48, 10.31, 4.2], [8.83, 5.3, 12.78], [2.91, 9.63, 9.6], [4.47, 0.07, 7.9], [12.63, 6.23, 0.41], [0.41, 13.4, 6.88], [3.6, 1.11, 9.42], [6.63, 0.49, 1.83], [7.48, 6.68, 8.58], [4.99, 1.87, 5.15], [9.15, 9.73, 13.02], [6.04, 7.51, 11.96], [8.56, 1.28, 1.75], [9.94, 6.09, 4.74], [10.44, 8.15, 12.84], [12.9, 6.01, 11.03]], "Se": [[6.9, 7.52, 6.61], [3.8, 3.9, 11.55], [6.98, 0.3, 11.11], [6.33, 5.83, 2.12], [9.79, 10.15, 9.55], [4.67, 10.35, 6.51], [12.69, 4.3, 5.67], [6.4, 13.08, 0.24], [7.49, 2.58, 11.11], [0.9, 9.95, 10.53]]}}, "density": {"method": "The volume that VASP's r²SCAN+rVV10 gave after the learned potential's quench.", "known_error": "It was about 4% under the measured density in 32 chalcogenide glasses and films.", "g_per_cm3": 2.36}, "thermal_conductivity": {"method": "Calculated by the harmonic theory of Allen and Feldman, in r²SCAN+rVV10 without spin, by our plane-wave PAW DFT code. That relaxed the cell's atoms again at its volume, to 0.003 eV/Å, and found its force constants by perturbation theory, at 300 eV and Γ. They were interpolated to 4×4×4 wavevectors, with the long-ranged forces of the Born charges. A mode's diffusivity sums its couplings to the others by the heat flux, and we gave that sum's delta function a Gaussian's standard deviation of 0.59 meV, which is four spacings of the lower half of the modes. The modes have Bose–Einstein statistics, and the structure is frozen at every temperature. Anharmonicity, the long free paths of sound waves, any electrons' heat and a film's interfaces are left out.", "known_error": "It usually reads low, and it failed its check on changes. For about 35 chalcogenide glasses and films at room temperature, it gave a median of about 0.75 of the measured value, and 0.6 to 1.15 for eight in ten. Most bulk selenides read about 0.7, as did Ge₂Sb₂Te₅, the best-measured film, while one laboratory's films and two Te-rich glasses mostly read high. It followed the changes among bulk Ge–Ga–Se glasses, but among like tellurides it did worse than assuming none. Other temperatures are unchecked, and many such glasses soften or crystallise below 600 K.", "at_300_k_w_per_m_k": 0.137, "along_x_y_and_z_at_300_k_w_per_m_k": [0.13, 0.142, 0.14], "by_temperature_w_per_m_k": {"100 K": 0.124, "150 K": 0.131, "200 K": 0.135, "250 K": 0.136, "300 K": 0.137, "400 K": 0.138, "500 K": 0.139, "600 K": 0.139}}, "dielectric_response": {"method": "Perturbation theory in r²SCAN+rVV10 by our DFT code, on one shifted k-point, with the ions' part from the harmonic modes at Γ. One soft mode can dominate that part in a cell.", "known_error": "These weren't checked against measurements, and defect levels in a quenched cell's gap can inflate them. In 99 chalcogenide cells the electronic constant was a median 6% above that of a method in VASP, and the static one 9%.", "electronic_dielectric_constant": 4.95, "static_dielectric_constant": 5.42, "mean_born_charges_e": {"As": 1.4, "S": -0.1, "Se": 0.03}}, "run_times": ["r²SCAN+rVV10 relaxation, perturbation theory with a field and Allen–Feldman sums in our DFT code (102 atoms): 565 s on 16 vCPUs (AMD EPYC)."]}